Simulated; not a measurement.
{"formula": "KIn5Br6", "space_group": "C2/m", "property": "orbital make-up of the electronic states", "method": {"name": "r²SCAN+rVV10, with Löwdin's projections of the states", "program": "our DFT code", "known_error": "In our tests on 61 crystals, our DFT code and VASP agreed within 0.05 eV on a centre and 1 point on a share nine times in ten, but another choice of orbitals often changes a share by 10 to 60% of itself, and typically moves a centre by 0.1 eV, or by 0.3 for an early metal's d and 0.7 for a metal's p."}, "notes": ["Our DFT code projects the states on free atoms' orbitals, made orthogonal by Löwdin's method, and our own script averages over energy, so counts and shares are approximate.", "A shell's centre is the mean energy of the middle 80% of its filled states, over all its element's atoms, and its marks are the means around their 10% and 90% points. Its count includes its share of the bonds, so a formally empty shell has one too.", "Energies are from the valence-band top, and states are counted down to −17 eV. A shell may have gaps between its marks, so its centre is a mean and needn't be a level. Weight in a distant band can pull a mark far out, and the centre too.", "The shares of the highest filled and the lowest empty state are means over any states that are degenerate with them. Those within 0.3 eV can differ, since a flatter band nearby can outweigh that state.", "The rest of the states lies in shells that aren't named, such as most elements' outer s, or in no orbital, as between the atoms. Most metals' empty p shells aren't projected on, so their neighbours' counts and shares take in part of that weight.", "These states are calculated without spin–orbit coupling, which would split Br 4p and In 5p.", "The remaining notes are on the crystal's structure and ground state.", "The gap of a halide in r²SCAN+rVV10 is typically 25 to 35% too narrow, by our tests."], "values": {"filled_shells": {"K 3p": {"electrons_per_atom": 6.0, "centre_eV": -13.53, "lower_mark_eV": -13.6, "upper_mark_eV": -13.5}, "In 5s": {"electrons_per_atom": 1.9, "centre_eV": -2.95, "lower_mark_eV": -5.1, "upper_mark_eV": -0.6}, "In 5p": {"electrons_per_atom": 0.8, "centre_eV": null, "lower_mark_eV": null, "upper_mark_eV": -1.8}, "Br 4p": {"electrons_per_atom": 5.4, "centre_eV": -2.98, "lower_mark_eV": -4.5, "upper_mark_eV": -1.4}}, "shares_within_0.3_eV_of_the_valence_band_top_percent": {"In 5s": 48, "Br 4p": 46, "In 5p": 4, "the rest": 2}, "shares_within_0.3_eV_of_the_conduction_band_bottom_percent": {"In 5p": 82, "Br 4p": 4, "In 5s": 1, "the rest": 13}, "shares_of_the_highest_filled_state_percent": {"In 5s": 48, "Br 4p": 47, "In 5p": 2, "the rest": 2}, "shares_of_the_lowest_empty_state_percent": {"In 5p": 84, "Br 4p": 2, "the rest": 14}}, "structure": {"cell": {"a": 8.04, "b": 13.86, "c": 8.029, "beta": 109.26}, "sites": [["K", "2a", 0, 0, 0], ["In", "2d", 0, 0.5, 0.5], ["In", "4g", 0, 0.3334, 0], ["In", "4h", 0, 0.1667, 0.5], ["Br", "4i", 0.2418, 0, 0.7455], ["Br", "8j", 0.2447, 0.1647, 0.244]], "relaxed_in": "r²SCAN+rVV10", "starting_structure": "a calculated one from the Alexandria database"}, "ground_state": {"method": "r²SCAN+rVV10", "program": "our DFT code", "energy_above_hull_meV_per_atom": 65, "magnetic_order": "none"}, "notes_on_the_results": {"notes": ["Part of In 5p lies far down, among the s bands, which pull its lower mark down to −15.2 eV, and can pull its centre too, which comes out at −4.70 eV, so neither is given as a value.", "The highest energy at which K 3p holds most of the states is −13.50 eV, and the next band begins 8.15 eV above that."]}, "run_times": {"this_property": ["Our DFT code, r²SCAN+rVV10 single point with density of states (12 atoms, 4×4×4 k-mesh, 648-point k-mesh for the density of states): 53 s on 16 vCPUs (Intel Xeon)."]}}